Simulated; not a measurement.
{"formula": "NiSe", "space_group": "P6_3/mmc", "property": "surface energy and band edges", "of": {"face": "(0 0 0 1)", "termination": "half a plane of Se, with Ni at 1.38 Å beneath it as cut"}, "method": {"name": "r²SCAN on a slab", "program": "dft", "known_error": "Magnets with a gap are untested, and on ten faces of other crystals ionisation energies were on average 0.8 eV too low in r²SCAN and 0.4 eV off in HSE06, and up to 1.7 and 1.1 too low."}, "notes": ["The slab was started in the crystal's magnetic order, and no other was tried at the face.", "The band edges given are the crystal's own.", "The surface stress is rough: in our test on one face of a metal, it went from 0.8 to 1.9 N/m with the mesh and the thickness.", "The moments are sizes, for each element's outermost atoms, however deep those lie. Each is within a sphere whose radius is about 0.4 of its atom's shortest bond, so a change in that bond at the face changes the value by that alone.", "The cut leaves half of one plane on each side, and a face that ends in a whole plane can have very different values.", "The cut breaks 25.6 Ni–Se (2.53 Å) and 8.5 Ni–Ni (2.75 Å) bonds per nm², for the two new faces together.", "The slab's atoms weren't shaken in DFT, so any distortion that orders the orbitals at the face may have been missed. In our tests with a U on six faces whose ions have a choice of orbitals, shaking lowered two surface energies, by 12 and 23%.", "The slab is bare and stoichiometric. A learned potential (PET-OMat) chose its cut and starting positions, from which r²SCAN relaxed it, with its middle held. A reconstruction may have been missed.", "The remaining notes are on the crystal's structure and ground state.", "r²SCAN's large moments can open a gap in a chalcogenide or pnictide of Fe, Co or Ni that is really a metal, as FeSe is, though a real gap may also be over twice as wide.", "r²SCAN can choose the wrong magnetic order, or give one to a crystal that really has none."], "caution": "Some of these results are doubtful; see the notes after them.", "structure": {"cell": {"a": 3.681, "c": 5.502}, "sites": [["Ni", "2a", 0, 0, 0], ["Se", "2c", "1/3", "2/3", 0.25]], "relaxed_in": "r²SCAN", "starting_structure": "a measured one from the Crystallography Open Database", "slab": {"atoms": 32, "thickness_A": 22.0, "surface_cell": {"a": 3.68, "b": 6.38, "gamma": 90.0}}}, "values": {"surface_energy_J_per_m2": 0.85, "ionisation_energy_eV": 5.49, "electron_affinity_eV": 5.27, "work_function_eV": 5.39, "gap_at_face_eV": 0.0, "tensile_surface_stress_averaged_over_directions_N_per_m": 1.1, "outer_atoms_move_out_from_slab_middle_A": {"Se": -0.24}, "moment_within_spheres_of_topmost_atoms_μB": {"Ni": 0.92}, "their_moment_within_spheres_in_the_crystal_μB": {"Ni": 1.13}}, "ground_state": {"method": "r²SCAN", "program": "dft", "energy_above_hull_meV_per_atom": 0, "magnetic_order": "antiferromagnetic"}, "notes_on_the_results": {"notes": ["The slab has no gap. That may be because its faces have states of their own, but also because its d or f electrons have filled other orbitals than in the crystal, so all its values are doubtful.", "A calculation of the band edges in HSE06 failed."]}, "run_times": {"this_property": ["The learned potential PET-OMat, first guess at the structure, which DFT may not use (4 atoms): 8 s on 4 vCPUs (AMD EPYC).", "The learned potential PET-OMat, screening and relaxations of candidate slabs, 3 runs (at most 96 atoms): from 27 s (1 face) to 5.5 min (13 faces) on 16 vCPUs, summing to 6.6 min.", "r²SCAN relaxation in a fixed cell, 8 runs (spin-polarised, cell with vacuum): from 31 s (28 atoms, 24 k-points, 3 steps) to 4.1 min (64 atoms, 30 k-points, 6 steps) on 16 vCPUs (AMD EPYC), summing to 16 min.", "r²SCAN single point, 10 runs (spin-polarised): from 25 s (20 atoms, 48 k-points, cell with vacuum) to 6.0 min (64 atoms, 72 k-points, cell with vacuum) on 16 vCPUs, summing to 25 min.", "r²SCAN single point, 2 runs (spin-polarised): 28 s (4 atoms, 528 k-points) and 29 s (20 atoms, 15 k-points, cell with vacuum) on 4 vCPUs (AMD EPYC).", "HSE06 single point with band energies (4 atoms, 144 k-points, bands at 5 k-points, spin-polarised): 14 s on 16 vCPUs (AMD EPYC).", "r²SCAN single point with band energies, 2 runs (4 atoms, bands at 1 k-point, spin-polarised): 6 s (144 k-points) and 7 s (384 k-points) on 4 vCPUs (AMD EPYC).", "r²SCAN single point with band energies (28 atoms, 48 k-points, bands at 33 k-points, spin-polarised, cell with vacuum): 92 s on 16 vCPUs (AMD EPYC).", "HSE06 single point, with its SCF unconverged (48 atoms, 12 k-points, spin-polarised, cell with vacuum): 20 min on 32 vCPUs (AMD EPYC).", "HSE06 single point, with its SCF unconverged, 3 runs (spin-polarised, cell with vacuum): from 2.6 min (20 atoms, 15 k-points) to 16 min (24 atoms, 24 k-points) on 16 vCPUs (AMD EPYC), summing to 27 min.", "HSE06 single point, unfinished (48 atoms, 12 k-points, spin-polarised, cell with vacuum): 5.0 h on 32 vCPUs (AMD EPYC).", "HSE06 single point (20 atoms, 15 k-points, spin-polarised, cell with vacuum): 66 min on 16 vCPUs (AMD EPYC).", "Together these used 209 vCPU-hours.", "These runs were for 3 cuts of its faces together."]}}